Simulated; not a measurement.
{"formula": "SnP3O9", "space_group": "P312", "property": "effective masses", "method": {"name": "r²SCAN without spin–orbit coupling or phonons, as the bare bands' conductivity masses, averaged over each edge's carriers at 300 K", "program": "The DFT code and BoltzTraP2 26.3.1", "known_error": "We have no test on bands as narrow as its holes', whose masses depend strongly on the functional, and whose real carriers often hop as small polarons, while in our tests the electrons' masses of 12 semiconductors were 8% off HSE06's."}, "notes": ["A carrier's mass is the harmonic mean over directions.", "The distance to the next band is the least at one k-point, among the states within 0.1 eV of the edge.", "A density-of-states mass gives the effective density of states at 300 K, and can lie under the conductivity mass where a band isn't parabolic.", "Values are capped at 50 mₑ. A heavier mass is only rough, and the interpolation's noise can make it far too light.", "The remaining notes are on the crystal's structure and ground state.", "The gap in r²SCAN is typically 20 to 30% too narrow, by our tests."], "caution": "The crystal's structure or ground state is in some doubt; see the notes after the results.", "values": {"electron_mass_mₑ": 1.5, "electron_masses_by_direction_mₑ": {"in the ab plane": 1.3, "along c": 2.4}, "electron_density_of_states_mass_mₑ": 1.3, "effective_density_of_conduction_states_at_300_K_per_cm3": 3.9e+19, "conduction_bottom_at": "A", "distance_to_the_next_conduction_band_eV": 1.67, "hole_mass_mₑ": "over 50", "hole_masses_by_direction_mₑ": {"in the ab plane": "over 50", "along c": 22}, "hole_density_of_states_mass_mₑ": 23, "effective_density_of_valence_states_at_300_K_per_cm3": 2.8e+21, "valence_top_at": "L", "distance_to_the_next_valence_band_eV": 1.36}, "structure": {"cell": {"a": 6.854, "c": 10.44}, "sites": [["Sn", "1a", 0, 0, 0], ["Sn", "1b", 0, 0, 0.5], ["P", "6l", 0.1238, 0.3957, 0.2786], ["O", "6l", 0.0542, 0.3056, 0.1485], ["O", "6l", 0.102, 0.4881, 0.6963], ["O", "6l", 0.2443, 0.0014, 0.39]], "relaxed_in": "r²SCAN", "starting_structure": "a calculated one from the Materials Project"}, "ground_state": {"method": "r²SCAN", "program": "dft", "energy_above_hull_meV_per_atom": 34, "magnetic_order": "none"}, "notes_on_the_results": {"notes": ["The valence band comes within 0.02 eV of its top at A too.", "Holes, whose edge lies at L: 360 mₑ in the ab plane and 22.0 along c, with a harmonic mean of 59. Their band comes within 0.02 eV of that edge at A, where the gap counts as direct. Their density-of-states mass, with all bands and valleys, is 23.2 mₑ. At the edge's own wavevector, the next band lies 1.48 eV lower. Among the states within 0.1 eV of the edge, that vertical distance falls to about 1.36 eV.", "The remaining notes are on the crystal's structure and ground state.", "Learned potentials relaxed some other structures of this formula and put them higher, and DFT didn't calculate them, so one may still be lower."]}, "run_times": {"this_property": ["r²SCAN single point with band energies, 4 runs (26 atoms, 24 k-points): from 15 s (bands at 24 k-points) to 63 s (bands at 320 k-points) on 16 vCPUs (AMD EPYC), summing to 2.7 min.", "r²SCAN single point with band energies, 2 runs (26 atoms, 24 k-points): 14 s (bands at 1 k-point) and 17 s (bands at 6 k-points) on 4 vCPUs (AMD EPYC).", "BoltzTraP2, band interpolation and Boltzmann transport (26 atoms, 2 bands, 60 irreducible k-points): 2 s on 4 vCPUs (Intel Xeon).", "Together these used 46 vCPU-minutes."]}}